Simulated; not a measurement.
{"formula": "NiTi(PO4)2", "space_group": "P2_1/m", "property": "electric field gradients and quadrupole couplings", "method": {"name": "r²SCAN+U (U = 2.4 eV on Ni and 1.4 eV on Ti)", "program": "our DFT code", "known_error": "In our tests on 74 crystals, none a known magnet or with a U, 83 quadrupole couplings lay typically 10% from the measured ones, but small ones can be far off, and in four salts with nearly degenerate d orbitals Fe's Mössbauer splittings were mostly 1.6 to 3 times too large."}, "notes": ["The gradients are for atoms at rest. Vzz is the tensor's principal value of largest size. A coupling is the size of eQVzz/h, for the isotope's tabulated quadrupole moment Q (Stone, IAEA, INDC(NDS)-0833, 2021). A site's number counts its element's sites in the structure's order.", "The gradient at Ni is less sure than the known error says. In our repeats of gradients over 0.3 × 10²¹ V/m² that passed our other checks, our DFT code's and VASP's sizes differed by over a quarter at 17 of 48 sites of Ni and 12 of 44 of Ir, against 4% of all others.", "The gradients are those of the magnetic state, whose order, uneven filling of the orbitals or slight distortion can give a site a gradient or an asymmetry that the structure's symmetry forbids. Where it makes a site's atoms differ, the largest is given. An NQR line leaves out the hyperfine field of that order, which would split it.", "The remaining notes are on the crystal's structure and ground state.", "In our tests on oxides of divalent Mn or Ni, the gap in r²SCAN with a U was mostly too narrow, by up to 1.8 eV.", "r²SCAN+U can choose the wrong magnetic order, or give one to a crystal that really has none."], "caution": "Some of these results are doubtful; see the notes after them.", "values": {"sites": {"Ni": {"Vzz_1e21_V_per_m2": -8.8, "asymmetry": 0.02, "isotope": "61Ni", "quadrupole_coupling_size_MHz": 34.5, "highest_NQR_line_MHz": 17.2}, "Ti": {"Vzz_1e21_V_per_m2": 5.39, "asymmetry": 0.86, "Vzz_axis": "at 80° to its shortest bond (to O)", "isotope": "49Ti", "quadrupole_coupling_size_MHz": 32.2, "highest_NQR_line_MHz": 6.35}, "P1": {"Vzz_1e21_V_per_m2": -2.67, "asymmetry": 0.36}, "P2": {"Vzz_1e21_V_per_m2": -3.88, "asymmetry": 0.32}, "O1": {"Vzz_1e21_V_per_m2": 8.93, "asymmetry": 0.2, "isotope": "17O", "quadrupole_coupling_size_MHz": 5.53, "highest_NQR_line_MHz": 1.65}, "O2": {"Vzz_1e21_V_per_m2": 9.16, "asymmetry": 0.31, "isotope": "17O", "quadrupole_coupling_size_MHz": 5.67, "highest_NQR_line_MHz": 1.67}, "O3": {"Vzz_1e21_V_per_m2": 9.0, "asymmetry": 0.18, "isotope": "17O", "quadrupole_coupling_size_MHz": 5.57, "highest_NQR_line_MHz": 1.66}, "O4": {"Vzz_1e21_V_per_m2": 9.44, "asymmetry": 0.02, "isotope": "17O", "quadrupole_coupling_size_MHz": 5.85, "highest_NQR_line_MHz": 1.75}, "O5": {"Vzz_1e21_V_per_m2": -7.42, "asymmetry": 0.8, "isotope": "17O", "quadrupole_coupling_size_MHz": 4.59, "highest_NQR_line_MHz": 1.25}, "O6": {"Vzz_1e21_V_per_m2": 8.22, "asymmetry": 0.69, "isotope": "17O", "quadrupole_coupling_size_MHz": 5.09, "highest_NQR_line_MHz": 1.42}}}, "structure": {"cell": {"a": 4.815, "b": 5.795, "c": 9.826, "beta": 91.04}, "sites": [["Ni", "2e", 0.0485, 0.25, 0.2726], ["Ti", "2e", 0.4592, 0.25, 0.7728], ["P", "2e", 0.5763, 0.25, 0.0951], ["P", "2e", 0.8798, 0.25, 0.5924], ["O", "2e", 0.1887, 0.25, 0.6323], ["O", "2e", 0.2674, 0.25, 0.1073], ["O", "2e", 0.6539, 0.25, 0.9435], ["O", "2e", 0.8362, 0.25, 0.4423], ["O", "4f", 0.2709, 0.5482, 0.3319], ["O", "4f", 0.2784, 0.5412, 0.8313]], "relaxed_in": "r²SCAN+U (U = 2.4 eV on Ni and 1.4 eV on Ti)", "starting_structure": "a calculated one from the Materials Project"}, "ground_state": {"method": "r²SCAN+U", "program": "our DFT code", "energy_above_hull_meV_per_atom": 32, "magnetic_order": "antiferromagnetic"}, "notes_on_the_results": {"notes": ["Where the asymmetry is near 1, Vzz's sign and axis say little.", "The remaining notes are on the crystal's structure and ground state.", "Another structure of this formula, one from the Materials Project in space group R3, lies 8 meV per atom below the crystal."]}, "run_times": {"this_property": ["Our DFT code, r²SCAN+U single point with electric field gradients (48 atoms, 72 k-points, spin-polarised): 2.1 min on 16 vCPUs (AMD EPYC)."]}}